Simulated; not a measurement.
{"formula": "TiNbAlC", "space_group": "P-3m1", "property": "electric field gradients and quadrupole couplings", "method": {"name": "r²SCAN", "program": "dft", "known_error": "In our tests on 74 crystals, 83 quadrupole couplings of various elements lay typically 10% from the measured ones, and within 25% four times in five, though small ones can be far off."}, "notes": ["The gradients are for atoms at rest. Vzz is the tensor's principal value of largest size. A coupling is the size of eQVzz/h, for the isotope's tabulated quadrupole moment Q (Stone, IAEA, INDC(NDS)-0833, 2021). A site's number counts its element's sites in the structure's order."], "caution": "Some of these results are doubtful; see the notes after them.", "structure": {"cell": {"a": 3.078, "c": 13.867}, "sites": [["Ti", "2d", "1/3", "2/3", 0.0823], ["Nb", "2d", "1/3", "2/3", 0.4092], ["Al", "2d", "1/3", "2/3", 0.7541], ["C", "1a", 0, 0, 0], ["C", "1b", 0, 0, 0.5]], "relaxed_in": "r²SCAN", "starting_structure": "a calculated one from the Materials Project"}, "values": {"sites": {"Ti": {"Vzz_1e21_V_per_m2": 2.67, "asymmetry": 0.0, "isotope": "49Ti", "quadrupole_coupling_size_MHz": 15.9, "highest_NQR_line_MHz": 3.42}, "Nb": {"Vzz_1e21_V_per_m2": 3.4, "asymmetry": 0.0, "isotope": "93Nb", "quadrupole_coupling_size_MHz": 26.3, "highest_NQR_line_MHz": 4.38}, "Al": {"Vzz_1e21_V_per_m2": -4.38, "asymmetry": 0.0, "Vzz_axis": "along c", "isotope": "27Al", "quadrupole_coupling_size_MHz": 15.5, "highest_NQR_line_MHz": 4.66}, "C1": {"Vzz_1e21_V_per_m2": 0.31, "asymmetry": 0.0}, "C2": {"Vzz_1e21_V_per_m2": 0.27, "asymmetry": 0.0}}}, "ground_state": {"method": "r²SCAN", "program": "dft", "energy_above_hull_meV_per_atom": 21, "magnetic_order": "none"}, "notes_on_the_results": {"notes": ["By Löwdin's projections, Al's p orbital along the axis of Vzz holds 1.01 electrons, and the two across it 0.67 each on average. These counts move charge from anions to cations, so they compare only between sites with like neighbours, and to about 0.03 electron. In our tests such counts followed large changes of a gradient, but not always those of about 10%.", "At Ti, Nb, C1 and C2, a coarser mesh of k-points may change the gradient by up to a quarter, or by 0.04 × 10²¹ V/m² where it is small."]}, "run_times": {"this_property": ["r²SCAN single point with electric field gradients (8 atoms, 4,056 k-points): 11 s on 16 vCPUs (AMD EPYC).", "r²SCAN single point with electric field gradients (8 atoms, 1,764 k-points): 19 s on 4 vCPUs (AMD EPYC).", "r²SCAN single point (8 atoms, 972 k-points): 13 s on 4 vCPUs (AMD EPYC).", "Together these used 5.1 vCPU-minutes."]}}